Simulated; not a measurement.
{"formula": "Ni3Zn2Ge", "space_group": "Cmmm", "property": "electric field gradients and quadrupole couplings", "method": {"name": "r²SCAN", "program": "our DFT code", "known_error": "In our tests on 74 crystals, 83 quadrupole couplings of various elements lay typically 10% from the measured ones, and within 25% four times in five, though small ones can be far off."}, "notes": ["The gradients are for atoms at rest. Vzz is the tensor's principal value of largest size. A coupling is the size of eQVzz/h, for the isotope's tabulated quadrupole moment Q (Stone, IAEA, INDC(NDS)-0833, 2021). A site's number counts its element's sites in the structure's order."], "caution": "Some of these results are doubtful; see the notes after them.", "structure": {"cell": {"a": 4.031, "b": 12.146, "c": 2.891}, "sites": [["Ni", "2a", 0, 0, 0], ["Ni", "4i", 0, 0.344, 0], ["Zn", "4j", 0, 0.1749, 0.5], ["Ge", "2c", 0.5, 0, 0.5]], "relaxed_in": "r²SCAN", "starting_structure": "a calculated one from the Alexandria database"}, "values": {"sites": {"Ni1": {"Vzz_1e21_V_per_m2": -2.49, "asymmetry": 0.14, "isotope": "61Ni", "quadrupole_coupling_size_MHz": 9.76, "highest_NQR_line_MHz": 4.89}, "Ni2": {"Vzz_1e21_V_per_m2": -1.73, "asymmetry": 0.5, "isotope": "61Ni", "quadrupole_coupling_size_MHz": 6.77, "highest_NQR_line_MHz": 3.52}, "Zn": {"Vzz_1e21_V_per_m2": 1.1, "asymmetry": 0.69, "Vzz_axis": "along b", "isotope": "67Zn", "quadrupole_coupling_size_MHz": 3.25, "highest_NQR_line_MHz": 0.905}, "Ge": {"Vzz_1e21_V_per_m2": -3.89, "asymmetry": 0.51, "isotope": "73Ge", "quadrupole_coupling_size_MHz": 18.4, "highest_NQR_line_MHz": 3.01}}}, "ground_state": {"method": "r²SCAN", "program": "our DFT code", "energy_above_hull_meV_per_atom": 29, "magnetic_order": "none"}, "notes_on_the_results": {"notes": ["The gradient at Ni1 and Ni2 is less sure than the known error says. In our repeats of gradients over 0.3 × 10²¹ V/m² that passed our other checks, our DFT code's and VASP's sizes differed by over a quarter at 17 of 48 sites of Ni and 12 of 44 of Ir, against 4% of all others.", "At Ni1, Ni2 and Ge, a coarser mesh of k-points may change the gradient by up to a quarter, or by 0.04 × 10²¹ V/m² where it is small.", "The remaining notes are on the crystal's structure and ground state.", "Another structure of this formula, one from Alexandria in space group P-3m1, lies 13 meV per atom below the crystal."]}, "run_times": {"this_property": ["Our DFT code, r²SCAN single point with electric field gradients (6 atoms, 5,700 k-points): 18 s on 16 vCPUs (AMD EPYC).", "Our DFT code, r²SCAN single point with electric field gradients (6 atoms, 2,688 k-points): 41 s on 4 vCPUs (Intel Xeon).", "Together these used 7.5 vCPU-minutes."]}}